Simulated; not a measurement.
{"formula": "LaCo2Ge2", "space_group": "I4/mmm", "property": "magnetocrystalline anisotropy and orbital moments", "method": {"name": "r²SCAN with spin–orbit coupling, in the projected form, by second variation, summed by tetrahedra", "program": "dft", "known_error": "On 20 ferromagnetic metals in our tests, given their measured structures and orders, it had the measured easy direction for 16 and the anisotropy constant within a factor of two for 10, but another order can reverse its sign. r²SCAN has no unique form for spins that can tilt. On 60 random magnets with small cells, in the DFT code but with smearing, older PAW data and coarser k-meshes, the spin–orbit part in its multicollinear form, which we trust less, differed from the projected form's by a median of 21%, and had the other sign for 6. In the projected form, second variation came within 10% of self-consistent runs for 56 of the 58 of those that had both."}, "notes": ["In the calculated order, spins are opposed in half of the Co–Co pairs at 2.93 Å and in all at 4.14 Å. The real crystal's pattern can be another.", "The anisotropy is for 0 K, and includes the dipolar energy. We haven't tested the orbital moments against measurements.", "The remaining notes are on the crystal's structure and ground state.", "r²SCAN can give a metal moments that are too large, or that the real one lacks, and can choose the wrong order."], "caution": "The crystal's structure or ground state is in some doubt; see the notes after the results.", "structure": {"cell": {"a": 4.141, "c": 10.112}, "sites": [["La", "2a", 0, 0, 0], ["Co", "4d", 0, 0.5, 0.25], ["Ge", "4e", 0, 0, 0.3621]], "relaxed_in": "r²SCAN", "starting_structure": "a calculated one from the Materials Project"}, "values": {"anisotropy_constant_MJ_per_m3": 0.44, "anisotropy_energy_meV_per_magnetic_atom": 0.12, "easy_axis": "[1 −1 0]", "hard_axis": "c", "direction_is_clear_of_the_k_point_error": true, "orbital_moments_μB": {"spins along [1 −1 0]": {"Co": 0.077}, "spins along [110]": {"Co": 0.06}}}, "ground_state": {"method": "r²SCAN", "program": "dft", "energy_above_hull_meV_per_atom": 0, "magnetic_order": "antiferromagnetic"}, "notes_on_the_results": {"notes": ["Spin–orbit coupling is added to the collinear state by second variation. In r²SCAN the spin moments within atomic spheres are Co ±1.16 μB.", "The easiest direction is [1 −1 0]. Spins along [110] cost 0.118 meV per magnetic atom more, and along c, the hardest, 0.227. The barrier between the first two is K = 0.44 MJ/m³, to within about 0.05 from the k-points and how they are summed. The order has less symmetry than the crystal, and this is for the domain whose spins are reversed by the shortest step along [1 −1 1] and kept by that along [111].", "In meV per magnetic atom, the energy along [110] less that along [1 −1 0] is made of +0.101 from spin–orbit coupling in second variation with smearing, +0.004 from removing the smearing and +0.013 from the dipolar fields between the atoms (without a sample's shape). Half the change in each element's spin–orbit energy is La −0.014, Co +0.119, Ge −0.012. That splits what two elements cause together equally between them, and would add up to the first part if second order were exact.", "Orbital moments are means over a site's atoms, projected on orthogonalised (Löwdin) atomic orbitals, in second variation, and positive where parallel to the atom's spin.", "The dipolar part is summed over the spin density of the run without spin–orbit coupling. It leaves out each atom's field on itself, taking an atom to be all the points that lie nearest to it. With touching spheres as the atoms, it would be +0.011 meV per magnetic atom, in place of +0.013.", "In its projected form, r²SCAN sees the spin density only along the direction that is being tested, so a tilt of the spins away from that direction has no exchange field.", "The finest k-mesh has 2,400 points. The directions' energies are summed on it by tetrahedra, which have no smearing but converge more slowly with the k-mesh. The density, the spin and orbital moments and the elements' shares have a Gaussian smearing of 0.1 eV. The PAW data and the cutoff, of 561 eV, are the defaults of the DFT code.", "The remaining notes are on the crystal's structure and ground state.", "In its magnetic order, a distortion strains the crystal by up to 1.2%, which is averaged out in the structure that is given."]}, "run_times": {"this_property": ["r²SCAN single point (10 atoms, 300 k-points, spin-polarised): 25 s on 4 vCPUs (Intel Xeon).", "NumPy and SciPy, dipolar sum over the spin density: 4 s on 4 vCPUs (Intel Xeon).", "r²SCAN single point with force-theorem magnetic anisotropy, continued from the converged state (10 atoms, 300 k-points, 2,400-point k-mesh for the non-self-consistent bands, spin-polarised): 8.2 min on 4 vCPUs (Intel Xeon).", "Together these used 35 vCPU-minutes."]}}